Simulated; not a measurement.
{"formula": "LaGd3S6", "space_group": "P2_1/m", "property": "electric field gradients and quadrupole couplings", "method": {"name": "r²SCAN", "program": "dft", "known_error": "In our tests on 74 crystals, none a known magnet or with a U, 83 quadrupole couplings lay typically 10% from the measured ones, but small ones can be far off, and in four salts with nearly degenerate d orbitals Fe's Mössbauer splittings were mostly 1.6 to 3 times too large."}, "notes": ["The gradients are for atoms at rest. Vzz is the tensor's principal value of largest size. A coupling is the size of eQVzz/h, for the isotope's tabulated quadrupole moment Q (Stone, IAEA, INDC(NDS)-0833, 2021). A site's number counts its element's sites in the structure's order.", "Spin–orbit coupling is left out, which can move the gradients at and beside Gd. In our tests it moved some heavy elements' by next to nothing, and Bi's in Bi₂Se₃ by over half.", "The gradient at Gd1, Gd2 and Gd3 is less sure than the known error says: in our tests on three metals, Gd's was 0.4 to 1.6 times the measured one.", "The gradients are those of the magnetic state, whose order, uneven filling of the orbitals or slight distortion can give a site a gradient or an asymmetry that the structure's symmetry forbids. Where it makes a site's atoms differ, the largest is given. An NQR line leaves out the hyperfine field of that order, which would split it.", "The remaining notes are on the crystal's structure and ground state.", "The gap in r²SCAN is typically 20 to 30% too narrow, by our tests.", "r²SCAN can choose the wrong magnetic order, or give one to a crystal that really has none."], "caution": "The crystal's structure or ground state is in some doubt; see the notes after the results.", "structure": {"cell": {"a": 11.19, "b": 4.057, "c": 11.482, "beta": 108.53}, "sites": [["La", "2e", 0.0499, 0.25, 0.1936], ["Gd", "2e", 0.1614, 0.25, 0.5868], ["Gd", "2e", 0.4423, 0.25, 0.3323], ["Gd", "2e", 0.68, 0.25, 0.0026], ["S", "2e", 0.1181, 0.25, 0.9623], ["S", "2e", 0.3953, 0.25, 0.5582], ["S", "2e", 0.4775, 0.25, 0.1105], ["S", "2e", 0.7337, 0.25, 0.7721], ["S", "2e", 0.805, 0.25, 0.2519], ["S", "2e", 0.9178, 0.25, 0.5941]], "relaxed_in": "r²SCAN", "starting_structure": "a guess, made by putting other elements into another crystal's structure, and relaxing or resizing it with learned potentials"}, "values": {"sites": {"La": {"Vzz_1e21_V_per_m2": -3.64, "asymmetry": 0.54, "Vzz_axis": "at 83° to its shortest bond (to S)", "isotope": "139La", "quadrupole_coupling_size_MHz": 18.2, "highest_NQR_line_MHz": 3.77}, "Gd1": {"Vzz_1e21_V_per_m2": 5.89, "asymmetry": 0.41, "isotope": "155Gd", "quadrupole_coupling_size_MHz": 181, "highest_NQR_line_MHz": 92.9}, "Gd2": {"Vzz_1e21_V_per_m2": 7.24, "asymmetry": 0.73, "isotope": "155Gd", "quadrupole_coupling_size_MHz": 222, "highest_NQR_line_MHz": 121}, "Gd3": {"Vzz_1e21_V_per_m2": -7.07, "asymmetry": 0.12, "isotope": "155Gd", "quadrupole_coupling_size_MHz": 217, "highest_NQR_line_MHz": 109}, "S1": {"Vzz_1e21_V_per_m2": -2.8, "asymmetry": 0.01, "isotope": "33S", "quadrupole_coupling_size_MHz": 4.69, "highest_NQR_line_MHz": 2.35}, "S2": {"Vzz_1e21_V_per_m2": 0.69, "asymmetry": 0.68, "isotope": "33S", "quadrupole_coupling_size_MHz": 1.15, "highest_NQR_line_MHz": 0.62}, "S3": {"Vzz_1e21_V_per_m2": 0.98, "asymmetry": 0.25, "isotope": "33S", "quadrupole_coupling_size_MHz": 1.65, "highest_NQR_line_MHz": 0.833}, "S4": {"Vzz_1e21_V_per_m2": -2.01, "asymmetry": 0.38, "isotope": "33S", "quadrupole_coupling_size_MHz": 3.37, "highest_NQR_line_MHz": 1.72}, "S5": {"Vzz_1e21_V_per_m2": -1.58, "asymmetry": 0.73, "isotope": "33S", "quadrupole_coupling_size_MHz": 2.64, "highest_NQR_line_MHz": 1.43}, "S6": {"Vzz_1e21_V_per_m2": -3.25, "asymmetry": 0.07, "isotope": "33S", "quadrupole_coupling_size_MHz": 5.45, "highest_NQR_line_MHz": 2.73}}}, "ground_state": {"method": "r²SCAN", "program": "dft", "energy_above_hull_meV_per_atom": 0, "magnetic_order": "antiferromagnetic", "kind_of_order_is_decided_in_this_method": false}, "notes_on_the_results": {"notes": ["The remaining notes are on the crystal's structure and ground state.", "The magnetic order is undecided, since the lowest states are too close to rank with confidence."]}, "run_times": {"this_property": ["r²SCAN single point with electric field gradients (20 atoms, 84 k-points, spin-polarised): 2.5 min on 16 vCPUs (Intel Xeon)."]}}